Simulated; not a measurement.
{"property": "binding of a point defect to a dislocation", "host": "InP", "host_structure": "zinc-blende", "dislocation": "Lomer edge dislocation", "burgers_vector": "1/2⟨110⟩, 4.18 Å long", "line": "⟨110⟩", "glide_plane": "{001}", "core": "P core", "form": "5/7 ring (rings as seen along the line)", "defect": "Ga in place of In", "series": ["Substitutes for In, and its vacancy, at the Lomer edge dislocation (P core) in InP, by defect", "Ga in place of In at the dislocations of InP, by dislocation"], "definition": "The defect's energy in the perfect crystal less that at its best place found at the core, each over the same cell without it, so that a positive value means attraction. The defect is defined by the atoms added and removed, and may take any shape. The main value has the Fermi level at the middle of each method's own gap, and on each side the charge that HSE06 makes stable there, among those found. The cores' own bands keep their filling.", "cell": "A periodic cell of 560 atoms, 16.7 Å long along the line, has two straight dislocations of opposite sign. Each lies 21 Å from the nearest other, and the cell was strained to cancel its mean stress, except along the line. The two cores are chemically unlike, and can carry opposite charges, which shifts each one's electrostatic potential. One dislocation takes the defect.", "method": "Plane-wave PAW DFT in our DFT code, at 0 K, with no vibrations or spin–orbit coupling. Every run has a cutoff of 330 eV (the middle of its fade, and below the program's default for many elements) and Gaussian smearing of 0.01 eV. r²SCAN relaxed the structures, at its own lattice. The values in HSE06 and a dielectric-dependent r²SCAN hybrid (10.3% exact exchange, which is 1/ε∞ in r²SCAN) are single points on those. Each supercell's energy follows our DFT code's search for lower electronic states, magnetic ones included. The reference is a perfect supercell of 576 atoms with the same length along the line. Forces are under 0.02 eV/Å, at the k-point (¼, ¼, ¼). Charged cells have Kumagai and Oba's correction, with r²SCAN's static permittivity (a mean of 12.7), and the two cells are aligned by the potential at the atoms farthest from the cores. A charge counts only where our own test finds its carriers bound to the defect, and not spread through the cell or along a core. A carrier that only a hybrid's own relaxation would trap is missed.", "search": "At the core the learned potential PET-MAD made 55 relaxations, from unlike sites and from random leaps. At each charge of the main search another learned potential relaxed 33 starts. DFT relaxed 15 structures: the lowest of those and some sites picked for their strain or bonding, and at other charges its own lowest and some with a bond opened. The perfect crystal was searched likewise, with 3 in DFT.", "known_errors": "This kind of calculation missed its small check against measurements. In Si, r²SCAN binds neutral O 44% and neutral B 90% more strongly than measured, and neutral Au 53% more weakly, though measurements average over sites. A weaker check of sites, mostly against images of nitride alloys, passed with 9 of 10: in eight cases in GaN, AlN and diamond (four from one experiment) r²SCAN puts the solute on the observed side of the core, as its size alone would, and in GaN it picks the dislocation that gathers more Al, but not the one that gathers more Mg. Binding energies in other hosts, and the charge levels, are unchecked. In 15 repeats, a cell with 1.8 times the atoms changed r²SCAN's binding by 0.025 eV (3%) on average, and by up to 0.08 eV (20%) for a charged dopant in GaAs. In 5, a longer line changed it by 0.016 eV (1%) on average. In 29 random cases, two searches from different seeds, one twice as wide and neither with exchanges of atoms, gave main values within 0.05 eV in 25. For a vacancy and an interstitial in SiC they differed by 0.6 and 0.7 eV (19 and 66%). In 6 cases the energy at some charge differed by over 0.1 eV, so the other charges and the levels are less sure. On 67 bindings in 14 semiconductors, r²SCAN in VASP differed by 0.024 eV (2%) on average, and at most by 0.18 eV (43%), for Cu in InP. That leaves out five in which VASP ended in another spin state, and those in which it gave no value. In 58 tests of r²SCAN, PBEsol and RPBE on small cells, these settings gave forces within 0.5% of those at 600 eV with the default cores.", "doubts": ["Some of these results are doubtful; see the notes after them."], "charge": {"at_the_core": 0, "in_the_perfect_crystal": 0}, "binding_energy_eV": {"r²SCAN": 0.48, "HSE06": 0.48, "dielectric-dependent r²SCAN hybrid": 0.49}, "agreement": "All find attraction. They span 0.01 eV, or 2% of their mean size.", "by_charge": {"+2": {"r²SCAN at the core": "leaves holes in a band", "r²SCAN in the perfect crystal": "leaves holes in a band"}, "0": {"r²SCAN at the core": "4 P at 2.32–2.34 Å, 0.0 μB", "r²SCAN in the perfect crystal": "4 P at 2.40–2.41 Å, 0.0 μB", "binding_eV": {"r²SCAN": 0.48, "HSE06": 0.48}}, "−2": {"r²SCAN at the core": "leaves electrons in a band", "r²SCAN in the perfect crystal": "leaves electrons in a band"}}, "charge_levels": {"about": "Transitions between the charges that count, in eV above the perfect crystal's valence edge, so with no shallow, hydrogen-like ones. HSE06 has only the charges that r²SCAN makes stable, or nearly so, in or near its gap, at the core or in the crystal. The core's are given only within the window in which the clean core stays neutral, as judged by the clean array's bands and by opening a bond to trap two carriers.", "r²SCAN": {"crystal's_gap": 1.03, "in_the_perfect_crystal": "none found", "window": [0.37, 0.61], "at_the_core": "none found", "binding_eV_with_the_Fermi_level_at_the_window's_ends": [0.48, 0.48]}, "HSE06": {"crystal's_gap": 1.36, "in_the_perfect_crystal": "none found", "window": [0.44, 0.91], "at_the_core": "none found", "binding_eV_with_the_Fermi_level_at_the_window's_ends": [0.48, 0.48]}}, "by_place": {"about": "r²SCAN's binding at each unlike place that it relaxed, with the charge 0 there and in the perfect crystal. ", "columns": ["x from the core's middle (Å)", "y", "the clean site's volume (% over the crystal's)", "nearest atoms", "binding (eV)"], "rows": [[0.0, 4.7, -8.1, "4 P at 2.32–2.34 Å", 0.48], [-1.7, 1.7, -5.1, "4 P at 2.29–2.44 Å", 0.3], [-10.2, 7.1, -0.2, "4 P at 2.37–2.43 Å", 0.01, "between the dislocations"], [0.0, -4.6, 14.6, "4 P at 2.44–2.59 Å", -0.51]]}, "structures_in_r²SCAN": {"about": "Of the main states. Atoms are given in Å from the guest, with z along the line, and at the core y normal to {001}. The crystal's nearest neighbours are 2.56 Å apart. A Löwdin charge depends on its basis, and suits only a comparison of the two places.", "clean_core": {"period_ang": 4.18, "in_8.35_ang_of_line": {"rings_of_3_4_5_or_7_atoms": {"5": 4, "7": 4}, "atoms_without_their_four_usual_neighbours": {"P bonded to 3 In and 1 P": 4}}, "shortest_and_longest_bonds_ang": {"In–P": [2.47, 2.72], "P–P": [2.23, 2.23]}, "least_and_greatest_bond_angle_deg": [92, 129]}, "at_the_core": {"ang_from_the_core's_middle": 4.7, "side": "the extra half-plane's (compressed)", "clean_site's_Voronoi_volume_percent_over_the_crystal's": -8.1, "clean_site's_neighbours": {"P": 4}, "electron's_potential_energy_at_the_clean_site_over_the_far_atoms'_eV": 0.08, "nearest_atoms": "4 P at 2.32–2.34 Å", "ang_off_its_site": 0.03, "host_atoms_that_moved_over_0.3_bonds": 0, "Lowdin_charge_e": 0.14, "moment_added_to_the_cell_muB": 0.0, "atoms": ["Ga 0.00 0.00 0.00", "P 1.96 1.25 0.00", "P -1.96 1.25 0.00", "P 0.00 -1.27 -1.96", "P 0.00 -1.26 1.96", "In 3.94 -0.29 0.00", "In -3.94 -0.29 0.00", "In -2.08 2.69 -2.06", "In 2.08 2.69 2.06", "In -2.08 2.69 2.06", "In 2.08 2.69 -2.06", "In 1.76 -3.01 -2.06", "In 1.76 -3.01 2.06", "In -1.76 -3.01 2.06", "In -1.76 -3.01 -2.06", "In 0.00 0.01 -4.12", "In 0.00 0.01 4.12", "P 1.12 -4.43 0.00", "P -1.12 -4.43 0.00", "P 0.00 4.08 -2.09", "P 0.00 4.08 2.09"]}, "in_the_perfect_crystal": {"nearest_atoms": "4 P at 2.40–2.41 Å", "ang_off_its_site": 0.0, "host_atoms_that_moved_over_0.3_bonds": 0, "Lowdin_charge_e": 0.15, "moment_added_to_the_cell_muB": 0.0, "relaxation_volume_from_the_cell's_pressure_ang3": -12.1, "atoms": ["Ga 0.00 0.00 0.00", "P 0.00 2.40 0.00", "P -2.27 -0.80 0.00", "P 1.13 -0.80 1.97", "P 1.13 -0.80 -1.97", "In 3.57 0.00 2.06", "In -1.19 3.37 2.07", "In 1.19 -3.37 2.06", "In -1.19 3.37 -2.07", "In -3.57 0.00 2.07", "In 3.57 0.00 -2.06", "In 2.38 3.37 0.00", "In 1.19 -3.37 -2.06", "In -3.57 0.00 -2.07", "In -2.38 -3.37 0.00", "In 0.00 0.00 4.14", "In 0.00 0.00 -4.14"]}}, "notes_on_the_results": {"doubts": ["So whatever happens over about 5 Å from a core may owe more to the cell than to a lone dislocation."]}, "run_times": ["r²SCAN relaxation of the host alone in the dipole's cell, with a search for lower electronic states, in our DFT code (560 atoms): 52 s on one H200.", "a search of a defect's sites and shapes, with the learned potential PET-MAD, 2 runs (560 to 576 atoms): 143 to 290 s each on 16 vCPUs (AMD EPYC, Intel Xeon).", "r²SCAN relaxation of the defect in the dipole's cell, with a search for lower electronic states, in our DFT code, 15 runs (560 atoms): 50 to 427 s each on one H100.", "relaxations with a learned potential, and not DFT, 6 runs (560 to 576 atoms): 3 to 6 s each on one shared H100.", "HSE06 single point of the defect in the dipole's cell, with a search for lower electronic states, in our DFT code (560 atoms): 115 s on one H100.", "HSE06 single point of the host alone in the dipole's cell, with a search for lower electronic states, in our DFT code (560 atoms): 99 s on one H200.", "r²SCAN relaxation of carriers that the clean core traps, in the dipole's cell, with a search for lower electronic states, in our DFT code, 2 runs (560 atoms): 76 to 107 s each on one H200.", "dielectric-dependent r²SCAN hybrid single point of the defect in the dipole's cell, with a search for lower electronic states, in our DFT code (560 atoms): 145 s on one H100.", "dielectric-dependent r²SCAN hybrid single point of the host alone in the dipole's cell, with a search for lower electronic states, in our DFT code (560 atoms): 132 s on one H200.", "r²SCAN relaxation of the host alone in the perfect supercell, with a search for lower electronic states, in our DFT code (576 atoms): 46 s on one H100.", "r²SCAN relaxation of the defect in the perfect supercell, with a search for lower electronic states, in our DFT code, 3 runs (576 atoms): 48 to 62 s each on one H100.", "HSE06 single point of the defect in the perfect supercell, with a search for lower electronic states, in our DFT code (576 atoms): 122 s on one H100.", "HSE06 single point of the host alone in the perfect supercell, with a search for lower electronic states, in our DFT code (576 atoms): 111 s on one H200.", "dielectric-dependent r²SCAN hybrid single point of the defect in the perfect supercell, with a search for lower electronic states, in our DFT code (576 atoms): 165 s on one H100.", "dielectric-dependent r²SCAN hybrid single point of the host alone in the perfect supercell, with a search for lower electronic states, in our DFT code (576 atoms): 148 s on one H200."]}